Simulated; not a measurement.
{"film": "amorphous InGaZnO₄ (cooled at 270 K/ps)", "defect": "two H in an oxygen vacancy", "method": "Plane-wave PAW DFT in VASP 6.6.1, with the potentials In_d, Ga_d_GW, Zn, O and H, at 450 eV, in a periodic amorphous cell of about 72 metal atoms, made self-consistent at the one k-point (¼, ¼, ¼). Each run begins with a rough one in PBEsol, which in a charged cell gives a BRMIX warning, as it starts from neutral atoms. Every run is a single point at a structure that r²SCAN relaxed in our DFT code, in a cell that a learned potential had quenched. A defect's structure is a minimum from a search about one site. It needn't be the lowest there, nor its charge the stable one. The cell has one defect for about 100 O, and a uniform background cancels any charge. Its O are matched to the perfect film's by the least movement, which also names any vacant site, and a distance from the defect is from the nearest of that site and its H. r²SCAN and LAK are meta-GGAs, and HSE06 is a screened hybrid. A quadrupole coupling, as NMR sees it, is C_Q = eQV_zz/h, where V_zz is the largest principal value in size of the electric field gradient at the nucleus, with the atoms at rest and no spin. η is that tensor's asymmetry, from 0 to 1, and near 1 the sign of C_Q means little. Q is 2.85783 for ²H, −25.58 for ¹⁷O, 772 for ¹¹⁵In, 107 for ⁷¹Ga and 122 for ⁶⁷Zn, in mb (Pyykkö, Mol. Phys. 116, 1328, 2018), the last good to 8%. The cores are frozen, so their polarisation is left out. The atoms described are any H, any hydroxyl's O, the nearest metal to any H on metal and, where electrons are trapped, the nearby metal or pair of metals whose spheres gain most s electrons in r²SCAN. Beside an H, those must also match the metals that hold the electrons in our DFT code. If that leaves no O or no metal, the most changed one is added, which is that within 4 Å whose 1s level the defect moves most, up or down. In, Ga and Zn count as bonded to O within 2.65, 2.35 and 2.5 Å, and to H within 2.45, 2.2 and 2.25, and H to O within 1.3.", "film's_making": "The film is modelled by 8 cubic, periodic and stoichiometric cells of 168 atoms, with no surface and no hydrogen of their own. A learned potential cooled each from a melt, at 270 K/ps from 1,900 to 700 K, at no pressure. r²SCAN relaxed the cells to zero pressure, though a cube keeps a shear stress of about 1 GPa, and aged them: it put a vacancy (neutral, and +2) or a proton at each O, or a hydride beside each metal atom, relaxed, undid that and relaxed again, and kept any form that was over 0.04 eV lower with no O–O or metal–metal bond. A wider search can still find lower ones. A sputtered or ALD film isn't made so, and its structure may differ.", "known_errors": "Against PySCF's r²SCAN with all electrons in 11 small molecules, the gradients at In, Ga and Zn were on average 10 to 12% too small with the usual potentials, and 2 to 4% with semicore ones, which free the next s and p shells. With either they were about 4% too small at O, and 3% too large at H. In four cells of amorphous InGaZnO₄, semicore potentials raised In's by 10%, Ga's by 9% and Zn's by 4%. No value here is corrected for that. In five defects' cells with the usual potentials, a cutoff of 600 eV or four k-points moved an element's in r²SCAN by under 1% on average. No larger cell was tried, and no second code has repeated a film.", "lab_check": "Against seven measured couplings of Zn, Ga and O in crystalline oxides and hydroxides, r²SCAN's median miss was 20%, which misses our bar of 15%, LAK's 20% and HSE06's 18%. r²SCAN's were 20 to 26% too small at three Ga, 43% at the one Zn, and up to 17% too large at three O. With semicore potentials, which we tried afterwards, its median miss was 18%. We found none at In or H, or in a film.", "series": "Quadrupole couplings: pairs of H in oxygen vacancies in amorphous InGaZnO₄ (cooled at 270 K/ps)", "cell": {"name": "cell 8, site 125", "atoms_with_no_defect": "In24 Ga24 Zn24 O96", "side_Å": 12.96, "film's_density_g/cm³": 5.75}, "charge": "0", "hydrogen_is": "two H on metals", "metals_about_the_vacant_site_in_the_perfect_film": "Zn3", "atoms_within_4_Å_of_the_defect_or_described_below,_by_their_numbers_in_this_cell,_xyz_in_Å": "the vacant site: 0.89 -0.25 -0.78; H 167: 0.00 0.00 0.00; H 168: 2.34 0.90 -0.56; Zn 68: 0.75 1.34 -0.57; Zn 52: -0.87 -1.33 -0.28; Zn 70: 2.96 0.11 -1.83; O 160: 4.62 -0.46 -1.10; O 84: 0.79 2.54 -2.29; O 142: -1.07 -1.69 -2.29; O 158: -0.57 1.39 2.51; O 100: 2.24 -1.37 -3.14; O 123: -1.88 1.26 -2.03; O 164: 0.30 3.05 0.25; O 101: 2.92 -1.95 0.78; O 134: -2.73 -1.39 0.30; Zn 71: 0.37 -1.44 -3.59; O 72: 3.42 1.13 -3.45; O 78: -1.06 -1.73 2.45; O 94: -2.51 1.85 0.79; O 141: -0.18 -3.22 0.02; O 147: 2.40 2.31 2.40; O 163: 2.63 4.30 -0.23; Ga 33: -1.09 2.98 1.54; Ga 45: 0.88 4.14 -1.22; O 109: 5.46 0.70 1.28; Ga 32: 1.12 1.29 3.21; Ga 27: -2.80 -1.10 2.12; In 18: 1.88 -3.66 0.25; O 85: -0.54 0.32 -4.15; Zn 54: 2.16 2.74 -3.78; Ga 38: -2.22 -0.34 -3.02; Ga 30: 4.48 4.01 -0.71; Ga 31: -3.17 1.96 -0.89; Ga 37: -0.72 2.12 -3.39; Zn 64: 1.79 4.06 1.65; In 7: 4.41 2.02 2.55; In 20: 4.93 -1.90 0.41; O 96: 1.66 -0.47 3.55", "about_this_form": ["The perfect film here is a lower form of the cell, to which the search for this defect led."], "nuclei": [{"nucleus": "²H of atom 167", "is": "an H on metal", "neighbours_(and_how_many_O_each_metal_has)": "Zn at 1.61 Å (3 O), Zn at 1.64 Å (2 O); nearest O at 2.93 and 3.04 Å", "C_Q_MHz": {"r²SCAN": 0.102, "LAK": 0.105, "HSE06": 0.105}, "η": {"r²SCAN": 0.1, "LAK": 0.1, "HSE06": 0.1}}, {"nucleus": "²H of atom 168", "is": "an H on metal", "neighbours_(and_how_many_O_each_metal_has)": "Zn at 1.62 Å (3 O), Zn at 1.65 Å (2 O); nearest O at 2.71 and 2.84 Å", "C_Q_MHz": {"r²SCAN": 0.071, "LAK": 0.073, "HSE06": 0.073}, "η": {"r²SCAN": 0.47, "LAK": 0.47, "HSE06": 0.47}}, {"nucleus": "¹⁷O of atom 100", "is": "the most changed O within 4 Å", "neighbours_(and_how_many_O_each_metal_has)": "Zn at 1.93 Å (4 O), Zn at 2.04 Å (4 O), Zn at 2.10 Å (3 O), In at 2.14 Å (5 O)", "from_the_defect_Å": 2.95, "in_the_perfect_film": "Zn at 1.91 Å (4 O), Zn at 2.01 Å (4 O), Zn at 2.07 Å (4 O), In at 2.12 Å (5 O)", "moved_from_there_Å": 0.23, "in_the_perfect_film_in_r²SCAN": {"C_Q_MHz": 1.58, "η": 0.88}, "C_Q_MHz": {"r²SCAN": 0.87, "LAK": -0.74, "HSE06": 1.01}, "η": {"r²SCAN": 0.92, "LAK": 0.89, "HSE06": 0.94}}, {"nucleus": "⁶⁷Zn of atom 52", "is": "the nearest metal to an H on metal", "neighbours": "O at 1.95, 2.04 and 2.05 Å; H at 1.61 Å; nearest metal Zn at 2.75 Å", "from_the_defect_Å": 1.61, "in_the_perfect_film": "O at 1.95, 1.99, 2.06 and 2.08 Å; nearest metal Zn at 2.74 Å", "moved_from_there_Å": 0.21, "in_the_perfect_film_in_r²SCAN": {"C_Q_MHz": -18.5, "η": 0.39}, "C_Q_MHz": {"r²SCAN": 13.4, "LAK": 13.6, "HSE06": 14.0}, "η": {"r²SCAN": 0.96, "LAK": 0.97, "HSE06": 0.97}}, {"nucleus": "⁶⁷Zn of atom 70", "is": "the nearest metal to an H on metal", "neighbours": "O at 1.90, 1.97 and 2.10 Å; H at 1.62 Å; nearest metal Zn at 2.83 Å", "from_the_defect_Å": 1.62, "in_the_perfect_film": "O at 1.92, 1.95, 2.07 and 2.12 Å; nearest metal Zn at 2.91 Å", "moved_from_there_Å": 0.51, "in_the_perfect_film_in_r²SCAN": {"C_Q_MHz": 22.5, "η": 0.93}, "C_Q_MHz": {"r²SCAN": 19.8, "LAK": 20.1, "HSE06": 20.5}, "η": {"r²SCAN": 0.24, "LAK": 0.24, "HSE06": 0.26}}], "other_atoms_within_4_Å": {"columns": "the atom (and its neighbours), its distance from the defect in Å, C_Q in MHz in the perfect film in r²SCAN, the same here in r²SCAN, LAK and HSE06, and η here in r²SCAN", "rows": ["Zn 68 (2 O and 2 H, was 3 O) 1.61 -47.5 26.9 27.4 27.7 0.37", "O 160 (InGaZn) 2.71 4.12 3.62 3.34 3.84 0.23", "O 84 (Ga2Zn2) 2.84 -3.09 -2.81 -2.73 -2.91 0.08", "O 142 (GaZn3) 2.86 -3.70 -3.12 -3.02 -3.25 0.79", "O 158 (InGa2) 2.93 4.21 4.67 4.40 4.76 0.52", "O 123 (Ga3) 3.04 4.02 5.26 4.99 5.40 0.40", "O 164 (Ga2Zn2) 3.07 4.05 3.59 3.40 3.73 0.64", "O 101 (In2Zn) 3.08 3.91 3.59 3.35 3.71 0.79", "O 134 (Ga2Zn) 3.08 5.10 4.42 4.08 4.64 0.49", "Zn 71 (4 O) 3.09 -21.1 17.1 17.4 17.6 0.78", "O 72 (InZn3) 3.09 -1.50 -1.23 -1.15 -1.33 0.75", "O 78 (In2Ga) 3.18 4.31 4.36 4.10 4.51 0.55", "O 94 (InGa2) 3.22 4.99 5.02 4.74 5.17 0.56", "O 141 (In2Zn2) 3.23 -2.04 -1.85 -1.63 -2.03 0.59", "O 147 (InGaZn) 3.28 5.14 5.15 4.73 5.38 0.67", "O 163 (InGa2Zn) 3.43 -4.29 -4.21 -4.06 -4.32 0.64", "Ga 33 (5 O) 3.53 15.4 13.2 13.3 13.6 0.37", "Ga 45 (5 O) 3.61 14.1 14.8 14.8 15.2 0.71", "O 109 (InGaZn) 3.62 3.32 3.54 3.40 3.66 0.14", "Ga 32 (4 O) 3.63 14.6 13.0 13.1 13.6 0.94", "Ga 27 (5 O) 3.68 26.1 24.9 25.1 25.9 0.84", "In 18 (5 O) 3.70 -159 -153 -151 -162 0.63", "O 85 (InGa2Zn) 3.71 3.48 3.09 2.90 3.29 0.28", "Zn 54 (4 O) 3.71 -24.0 -25.8 -26.1 -27.1 0.76", "Ga 38 (5 O) 3.77 -19.6 16.8 17.0 17.5 0.93", "Ga 30 (4 O) 3.78 26.6 26.7 26.6 27.8 0.43", "Ga 31 (4 O) 3.83 10.5 11.9 11.9 12.3 0.71", "Ga 37 (5 O) 3.88 8.5 9.6 9.5 10.0 0.61", "Zn 64 (5 O) 3.89 -9.7 -9.5 -9.7 -9.7 0.63", "In 7 (5 O) 3.90 -234 -233 -230 -245 0.71", "In 20 (5 O) 3.94 293 287 282 299 0.29", "O 96 (In2GaZn) 3.95 -3.22 -3.09 -2.87 -3.19 0.76"]}, "run_times": ["r²SCAN ground state, with core levels and field gradients, in VASP, 2 runs (168 to 169 atoms): 785 to 1,015 s each on 16 vCPUs (AMD EPYC, Intel Xeon).", "LAK ground state, with core levels and field gradients, in VASP (169 atoms): 1,231 s on 16 vCPUs (AMD EPYC).", "HSE06 ground state, with core levels and field gradients, in VASP (169 atoms): 3,327 s on 16 vCPUs (AMD EPYC)."]}